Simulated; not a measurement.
{"formula": "Cu2CdGeTe4", "space_group": "I-42m", "property": "point defect", "of": {"defect": "Te vacancy"}, "method": {"name": "HSE06 supercell at one k-point, with the atoms held where r²SCAN+rVV10 left them after a search in PBEsol, and corrected for its size", "program": "VASP 6.6.1, with our DFT code for the band gap and the permittivities, and pydefect 0.10.1 for the correction", "known_error": "Seven anion vacancies' levels were 0.5 eV from measured ones on average."}, "notes": ["The remaining notes are on the crystal's structure and ground state.", "r²SCAN+rVV10 puts Cu's and Ag's filled d levels too high, so such a compound's gap is typically 0.6 to 1.1 eV too narrow, and can close.", "With spin–orbit coupling a gap in r²SCAN+rVV10 is usually too narrow, so it needn't be nearer the real one than the gap without."], "caution": "Some of these results are doubtful; see the notes after them.", "values": {"host_band_gap_eV": 0.68, "stable_charges": [0], "further_charges_may_be_stable": true, "transition_levels": []}, "structure": {"cell": {"a": 6.151, "c": 11.914}, "sites": [["Cu", "4d", 0, 0.5, 0.25], ["Cd", "2a", 0, 0, 0], ["Ge", "2b", 0, 0, 0.5], ["Te", "8i", 0.2359, 0.2359, 0.3623]], "relaxed_in": "r²SCAN+rVV10", "starting_structure": "a calculated one from the Materials Project"}, "ground_state": {"method": "r²SCAN+rVV10", "program": "our DFT code", "energy_above_hull_meV_per_atom": 13, "magnetic_order": "none"}, "notes_on_the_results": {"notes": ["Charges from +2 to 0 were calculated, in a supercell of 48 atoms whose images lie 11.4 Å apart. There, at one mean-value k-point, away from Γ, VASP relaxed six defect structures with PBEsol, and then, with r²SCAN+rVV10, the best at each charge that the defect held. A relaxation stops, often at its first step in the second functional, once it is predicted to gain under 4 meV more in the first or 8 meV in the second, and that gain is counted. One that runs out of steps may have up to 50 meV left. The size correction (after Kumagai and Oba) uses a static permittivity of 13.0 to 13.9 by axis, from our DFT code's perturbation theory with r²SCAN. That functional gives this crystal a direct gap of only 0.22 eV, so the permittivity is a rough one, from a coarse k-mesh that avoids the points of high symmetry.", "VASP then ran HSE06 on one of the defect's structures and on the perfect cell, with the atoms held. Those are the states that were stable in r²SCAN or might become so, and the hybrid hasn't tested any other charge. The valence-band top is the perfect cell's highest level, moved by r²SCAN's step from its k-point to the true top, and the gap of 0.7 eV is HSE06's by our DFT code. Spin–orbit coupling is left out, and may narrow that gap by up to a few tenths of an eV.", "The defect is neutral at every Fermi level, with no level found in the gap. No positive state was found to be stable in the gap. No negative state was found to be stable in the gap.", "Counting from the valence-band top, the study from r²SCAN+rVV10's energies, in the same gap, has no level in the gap.", "At a charge of 0, its 2 nearest Cu (at first 2.56 Å away) move about 0.55 Å outwards, its nearest Ge (at first 2.63 Å away) moves about 0.55 Å inwards, and its nearest Cd (at first 2.82 Å away) moves about 0.55 Å outwards.", "No run was made at a negative charge, since the search stops where PBEsol shows no level of the defect's own for more electrons, so such a state isn't ruled out."]}, "run_times": {"this_property": ["Our DFT code, r²SCAN single point, 2 runs (8 atoms): 18 s (75 k-points) and 19 s (200 k-points) on 4 vCPUs (Intel Xeon).", "Our DFT code, r²SCAN single point with band energies, 5 runs (8 atoms): from 10 s (5×5×5 k-mesh, bands at 7 k-points) to 24 s (75 k-points, bands at 4 k-points) on 4 vCPUs, summing to 88 s.", "Our DFT code, HSE06 single point with band energies, 2 runs (8 atoms, 75 k-points): 49 s (bands at 3 k-points) and 61 s (bands at 1 k-point) on 16 vCPUs.", "Our DFT code, HSE06 single point (8 atoms, 75 k-points): 29 s on 16 vCPUs (AMD EPYC).", "Our DFT code, r²SCAN DFPT permittivity and Born charges with their ground state (8 atoms, 32 k-points): 5.6 min on 4 vCPUs (AMD EPYC 9R45).", "Our DFT code, r²SCAN DFPT Γ-point phonons with their ground state (8 atoms, 32 k-points): 66 min on 4 vCPUs (AMD EPYC 7R43).", "pydefect, finite-size charge corrections, 3 runs: 2 s each on 4 vCPUs, summing to 6 s.", "Its runs, timed or not, include those on the perfect crystal, and the semilocal search for the defect's structures."]}}